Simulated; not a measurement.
{"material": "amorphous SiO₂/largely crystalline HfO₂ with an oxide layer of C", "family": "dipole layers between amorphous silica and largely crystalline hafnia", "design": {"dopant": "C", "codopant": null, "share": 50}, "added_cations_1e14_per_cm2": {"C": 7.26}, "method": "Learned potentials made this structure. NEP89 quenched the two films, and PET-MAD relaxed them, and then, with every mass set to 25 u, melted the middle of the stack at 5000 K, held it at 3200 K for 4.5 ps, cooled it to 1400 K in 9 ps and then to 100 K, and relaxed it. r²SCAN at 500 eV (PAW, Γ point, dipole correction) then relaxed it for up to 12 steps, towards 0.12 eV/Å. Atoms tagged 0 stayed where the potentials put them, and those tagged 2 moved as one body. The undoped stacks' and crystalline oxides' values were calculated beforehand in the DFT code, with the same PAW files. A threshold shift is the vacuum step of a blank, which is the same stack with a layer of HfO₂, less this stack's. In trials with C alone, no chain of bonds joined the silica to the hafnia in 12 of 16 cells. The shift of such a cell is that of two separate faces with the oxide between them, and not of a bonded gate stack. About half of the carbon was free CO₂.", "check_against_measurements": "This method missed its check: for six elements, differences between mean shifts were 0.32 V off, where 0.25 was allowed and predicting no change gives 0.44. That supports a large change's direction, and not its size. The other quantities are unchecked. No measured shift was compared for C.", "limits": "There is no silicon channel, gate metal or fixed charge, and the layer was put at the interface by hand. The potentials have no explicit long-range electrostatics. PET-MAD's energies favour large dipoles more than r²SCAN's do, so it probably exaggerates differences between layers. The slab's free faces can set its gap. The melt's height is fixed by an assumed volume for each oxide, which the added thickness mostly repeats.", "note": "This is one small glass. Its step scatters from glass to glass by 0.6 to 1.2 V, depending on the layer, so only the mean of many is a prediction. A state's shares are as the DFT code divides it among the atoms, and another division would give other shares.", "zero_of_the_shifts": "The blank only adds HfO₂ to HfO₂, which should shift nothing, yet its vacuum step lies 0.26 ± 0.05 V from that of the stack with no layer, for an unknown cause. So the zero of these shifts is unsure by about that much, and those from the blank were mostly more negative than the measured ones.", "left_out_of_the_mean_because": "the gap was under 0.2 eV", "r2SCAN": {"vacuum_step_hafnia_less_silica_eV": 0.378, "slab_gap_eV": 0.093, "highest_filled_state_shares": {"O": 0.34, "Si": 0.0, "Hf": 0.6, "C": 0.06}, "lowest_empty_state_shares": {"O": 0.91, "Si": 0.09, "Hf": 0.0, "C": 0.0}, "threshold_shift_V": -1.966, "largest_force_left_eV_per_angstrom": 1.263, "dopants": {"C": {"effective_coordination_number": 1.98, "oxygen_bond_angstrom": 1.173, "share_of_its_oxygens_on_Si": 0.0, "share_of_its_oxygens_on_Hf": 0.38}}, "Si_O_Si_bridges": 46, "oxygens_on_one_Si": 4, "O_O_bonds": 2}, "structure_from_the_learned_potentials": {"cell_angstrom": [10.5, 10.5, 30.0], "elements": "O Si O O Si O O O O O O O Si Si O O Si Si O O Si O O O O O O Si Si O Si Si O Si Si Si O Si O O O Si Si O O O O O Si Si O O Si Si O O O O O O Si O O O O Si O O O O Si O O O O Hf O O Hf O O O O O O O Hf O O O O O O Hf O O O O Hf O O O Hf Hf O O Hf Hf O O O O O O O O Hf O Hf O Hf Hf O Hf O Hf O Hf O Hf Hf O Hf O O Hf O Hf Hf O O Hf O Hf O O O C C O C O C C C O O O O C O C O O O O O O", "tags": "111010100010011100000100100111111011000101011111000100100001010010110010122222112211112221212122112212111122211111121222122221212111212122211211111111111111111111111111", "positions_angstrom": [[2.468, 5.236, 10.005], [1.73, 8.051, 11.746], [10.096, 1.848, 10.961], [10.174, 3.996, 5.045], [5.971, 1.715, 11.585], [6.128, 1.006, 5.522], [3.077, 2.671, 9.914], [4.032, 7.667, 8.146], [0.287, 7.834, 7.36], [8.171, 8.088, 7.71], [5.29, 0.376, 12.222], [9.475, 1.37, 5.436], [5.433, 10.312, 6.417], [3.508, 4.176, 9.335], [9.82, 8.452, 9.676], [8.713, 10.062, 11.374], [9.619, 8.668, 8.11], [2.504, 10.096, 6.678], [2.319, 4.42, 5.423], [2.261, 8.677, 5.876], [0.765, 8.012, 5.816], [6.84, 6.966, 9.747], [1.303, 0.606, 6.306], [10.314, 9.224, 5.205], [8.489, 7.372, 11.726], [5.412, 8.695, 6.099], [7.575, 3.194, 5.346], [2.239, 5.134, 11.616], [4.937, 9.384, 11.687], [4.953, 4.475, 10.027], [6.936, 7.059, 11.344], [8.672, 1.086, 10.844], [10.133, 4.125, 9.662], [4.936, 7.294, 6.842], [5.136, 4.575, 11.651], [0.533, 3.09, 10.509], [6.409, 2.52, 7.649], [6.594, 1.3, 8.71], [6.242, 6.45, 7.289], [1.683, 2.519, 9.452], [8.523, 5.543, 8.268], [9.404, 8.622, 11.22], [10.264, 0.127, 6.09], [8.093, 1.129, 9.32], [1.195, 3.875, 11.79], [2.577, 9.114, 12.686], [6.279, 5.7, 11.979], [6.191, 8.392, 11.851], [9.132, 2.937, 5.753], [0.816, 5.0, 5.677], [6.099, 10.469, 7.9], [3.932, 8.522, 12.678], [6.217, 2.586, 6.024], [9.75, 4.507, 8.142], [0.27, 8.644, 12.046], [9.269, 3.171, 7.357], [0.504, 5.069, 7.275], [4.152, 6.164, 5.965], [0.719, 6.55, 5.112], [4.409, 9.425, 10.16], [3.755, 4.588, 6.196], [3.696, 4.939, 12.319], [2.544, 9.824, 8.27], [3.454, 4.271, 7.76], [2.239, 8.064, 10.206], [7.463, 6.754, 8.282], [5.46, 3.101, 12.238], [5.669, 1.629, 9.996], [3.888, 0.28, 6.276], [4.923, 3.544, 5.697], [3.314, 8.721, 9.177], [9.679, 10.195, 7.552], [1.327, 0.687, 21.148], [2.768, 2.427, 22.935], [0.042, 2.419, 23.13], [4.172, 7.668, 23.425], [2.8, 0.67, 24.886], [8.052, 0.671, 24.887], [10.362, 4.171, 19.638], [9.995, 2.1, 13.884], [0.036, 5.915, 23.134], [8.046, 4.17, 24.901], [1.426, 5.192, 15.758], [6.309, 2.538, 19.17], [3.859, 4.185, 21.3], [9.09, 2.434, 19.33], [9.419, 4.166, 23.426], [2.796, 4.167, 24.896], [0.361, 0.664, 24.945], [1.927, 8.312, 15.778], [2.759, 5.913, 22.938], [4.529, 4.179, 17.228], [8.009, 5.913, 22.94], [7.733, 5.919, 20.779], [8.018, 2.429, 22.94], [0.042, 9.414, 23.126], [6.644, 0.554, 20.715], [5.418, 9.438, 18.662], [1.51, 2.418, 24.518], [8.049, 7.666, 24.891], [1.302, 7.647, 21.124], [5.607, 7.673, 24.955], [5.058, 7.381, 19.435], [10.4, 0.701, 19.653], [1.05, 2.421, 19.293], [9.112, 4.182, 21.246], [4.172, 4.17, 23.425], [6.76, 2.421, 24.522], [5.288, 9.418, 23.134], [9.072, 9.404, 19.313], [9.134, 0.686, 21.277], [1.083, 9.438, 19.332], [9.086, 5.929, 19.309], [1.304, 4.171, 21.094], [6.619, 7.814, 20.687], [0.357, 7.667, 24.95], [5.109, 4.185, 19.674], [5.612, 0.67, 24.948], [9.424, 7.664, 23.422], [5.605, 4.17, 24.954], [7.857, 9.418, 20.88], [4.178, 0.672, 23.422], [2.796, 7.666, 24.893], [6.756, 5.919, 24.526], [5.293, 2.422, 23.133], [7.74, 2.436, 20.785], [5.285, 5.921, 23.139], [2.356, 9.408, 20.914], [2.766, 9.417, 22.937], [2.422, 5.892, 20.829], [10.389, 7.644, 19.629], [8.172, 6.642, 16.187], [1.508, 9.414, 24.518], [3.798, 2.544, 19.358], [8.018, 9.417, 22.938], [2.415, 2.45, 20.835], [0.354, 4.165, 24.952], [9.429, 0.666, 23.42], [6.758, 9.418, 24.52], [3.886, 0.498, 21.042], [9.13, 7.647, 21.271], [1.504, 5.914, 24.522], [3.884, 7.799, 21.071], [5.089, 0.988, 19.476], [5.256, 7.001, 16.834], [4.488, 2.47, 15.663], [9.048, 4.217, 13.889], [4.156, 9.532, 18.183], [4.516, 3.322, 16.435], [3.482, 8.472, 18.254], [10.381, 0.622, 17.221], [1.656, 6.502, 12.224], [9.512, 3.152, 13.861], [0.69, 4.678, 16.477], [7.695, 5.586, 16.268], [10.438, 4.156, 17.202], [1.05, 5.916, 19.277], [3.786, 5.811, 19.333], [6.308, 5.821, 19.207], [1.086, 8.032, 16.509], [7.214, 4.536, 16.356], [5.337, 7.792, 15.975], [7.579, 1.782, 11.819], [6.592, 4.169, 21.082], [10.416, 0.521, 16.106], [5.434, 8.585, 15.15], [0.221, 7.736, 17.239], [3.784, 0.193, 17.883]]}, "structure_after_r2SCAN": {"cell_angstrom": [10.5, 10.5, 30.0], "elements": "O Si O O Si O O O O O O O Si Si O O Si Si O O Si O O O O O O Si Si O Si Si O Si Si Si O Si O O O Si Si O O O O O Si Si O O Si Si O O O O O O Si O O O O Si O O O O Si O O O O Hf O O Hf O O O O O O O Hf O O O O O O Hf O O O O Hf O O O Hf Hf O O Hf Hf O O O O O O O O Hf O Hf O Hf Hf O Hf O Hf O Hf O Hf Hf O Hf O O Hf O Hf Hf O O Hf O Hf O O O C C O C O C C C O O O O C O C O O O O O O", "tags": "111010100010011100000100100111111011000101011111000100100001010010110010122222112211112221212122112212111122211111121222122221212111212122211211111111111111111111111111", "positions_angstrom": [[2.442, 5.226, 9.997], [1.718, 8.036, 11.742], [10.059, 1.873, 10.996], [10.174, 3.996, 5.045], [5.945, 1.72, 11.59], [6.128, 1.006, 5.522], [3.097, 2.683, 9.917], [4.032, 7.667, 8.146], [0.287, 7.834, 7.36], [8.171, 8.088, 7.71], [5.252, 0.387, 12.211], [9.475, 1.37, 5.436], [5.433, 10.312, 6.417], [3.506, 4.19, 9.338], [9.819, 8.451, 9.673], [8.715, 10.064, 11.36], [9.619, 8.668, 8.11], [2.504, 10.096, 6.678], [2.319, 4.42, 5.423], [2.261, 8.677, 5.876], [0.765, 8.012, 5.816], [6.854, 6.97, 9.745], [1.303, 0.606, 6.306], [10.314, 9.224, 5.205], [8.503, 7.376, 11.726], [5.412, 8.695, 6.099], [7.575, 3.194, 5.346], [2.226, 5.131, 11.616], [4.937, 9.385, 11.693], [4.95, 4.501, 10.017], [6.95, 7.076, 11.346], [8.651, 1.091, 10.858], [10.17, 4.114, 9.646], [4.936, 7.294, 6.842], [5.137, 4.599, 11.647], [0.539, 3.074, 10.528], [6.409, 2.52, 7.649], [6.594, 1.3, 8.71], [6.242, 6.45, 7.289], [1.687, 2.41, 9.524], [8.523, 5.543, 8.268], [9.412, 8.629, 11.223], [10.264, 0.127, 6.09], [8.09, 1.135, 9.325], [1.208, 3.857, 11.796], [2.605, 9.078, 12.669], [6.281, 5.72, 11.968], [6.212, 8.424, 11.805], [9.132, 2.937, 5.753], [0.816, 5.0, 5.677], [6.099, 10.469, 7.9], [3.947, 8.501, 12.679], [6.217, 2.586, 6.024], [9.75, 4.507, 8.142], [0.28, 8.675, 12.04], [9.269, 3.171, 7.357], [0.504, 5.069, 7.275], [4.152, 6.164, 5.965], [0.719, 6.55, 5.112], [4.398, 9.42, 10.165], [3.755, 4.588, 6.196], [3.695, 4.981, 12.29], [2.544, 9.824, 8.27], [3.454, 4.271, 7.76], [2.236, 8.049, 10.201], [7.463, 6.754, 8.282], [5.444, 3.118, 12.21], [5.67, 1.634, 9.991], [3.888, 0.28, 6.276], [4.923, 3.544, 5.697], [3.309, 8.719, 9.184], [9.679, 10.195, 7.552], [1.329, 0.474, 21.344], [2.694, 2.219, 23.18], [-0.031, 2.21, 23.375], [4.098, 7.46, 23.671], [2.727, 0.462, 25.132], [7.978, 0.462, 25.132], [10.344, 3.949, 19.92], [9.998, 1.939, 14.096], [-0.038, 5.707, 23.38], [7.972, 3.961, 25.146], [1.934, 5.015, 16.359], [6.267, 2.286, 19.482], [3.832, 3.967, 21.511], [9.06, 2.206, 19.58], [9.345, 3.957, 23.671], [2.722, 3.959, 25.141], [0.288, 0.456, 25.19], [1.757, 8.146, 15.78], [2.686, 5.705, 23.183], [4.838, 3.853, 17.46], [7.936, 5.705, 23.185], [7.668, 5.724, 20.994], [7.945, 2.221, 23.185], [-0.031, 9.205, 23.372], [6.584, 0.347, 21.067], [6.03, 9.198, 18.946], [1.436, 2.21, 24.763], [7.975, 7.458, 25.136], [1.311, 7.436, 21.311], [5.534, 7.465, 25.2], [4.972, 7.338, 19.774], [10.398, 0.472, 19.925], [1.015, 2.213, 19.532], [9.063, 3.971, 21.5], [4.098, 3.961, 23.67], [6.687, 2.213, 24.768], [5.215, 9.21, 23.379], [9.062, 9.197, 19.56], [9.098, 0.456, 21.526], [1.087, 9.221, 19.528], [9.059, 5.717, 19.551], [1.279, 3.96, 21.35], [6.578, 7.581, 21.041], [0.284, 7.458, 25.195], [5.107, 3.971, 19.882], [5.538, 0.461, 25.193], [9.35, 7.456, 23.668], [5.531, 3.961, 25.199], [7.787, 9.208, 21.092], [4.104, 0.463, 23.667], [2.723, 7.458, 25.138], [6.682, 5.71, 24.771], [5.22, 2.214, 23.378], [7.669, 2.211, 21.006], [5.212, 5.713, 23.384], [2.473, 9.216, 21.059], [2.693, 9.209, 23.182], [2.421, 5.69, 21.051], [10.394, 7.449, 19.893], [8.86, 5.832, 16.112], [1.435, 9.206, 24.763], [3.776, 2.251, 19.555], [7.945, 9.208, 23.183], [2.422, 2.217, 21.06], [0.281, 3.957, 25.197], [9.355, 0.458, 23.665], [6.685, 9.21, 24.765], [3.84, 0.49, 21.475], [9.103, 7.45, 21.513], [1.431, 5.705, 24.767], [3.828, 7.421, 21.477], [4.994, 0.596, 19.806], [5.934, 6.195, 16.067], [5.207, 2.347, 15.724], [8.974, 3.969, 13.668], [5.019, 9.216, 18.028], [5.04, 3.078, 16.605], [4.53, 8.085, 17.685], [10.23, 0.266, 17.448], [1.613, 6.49, 12.204], [9.481, 2.952, 13.881], [1.085, 4.479, 16.928], [8.29, 4.865, 16.401], [10.698, 3.901, 17.435], [1.021, 5.683, 19.506], [3.764, 5.664, 19.54], [6.258, 5.655, 19.467], [1.036, 7.844, 16.621], [7.756, 3.87, 16.657], [6.098, 7.178, 15.462], [7.55, 1.762, 11.832], [6.55, 3.972, 21.333], [10.184, 0.026, 16.353], [6.292, 8.145, 14.834], [0.267, 7.53, 17.441], [4.609, -0.119, 17.746]]}, "run_times": ["melt and quench of 2 cells with the learned potential PET-MAD, 64 runs (168 atoms): 2,936 to 5,599 s each on 4 vCPUs (AMD EPYC).", "r²SCAN relaxation, 125 runs (168 atoms): 223 to 1,000 s each on 16 vCPUs (AMD EPYC, Intel Xeon).", "HSE06 single point, 3 runs (168 atoms): 396 to 629 s each on 16 vCPUs (AMD EPYC).", "r²SCAN relaxation (168 atoms): 431 s on 16 vCPUs (AMD EPYC)."]}